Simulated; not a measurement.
{"formula": "Zr2TiSe4", "space_group": "C2/m", "property": "relaxed structure and formation energy", "method": {"name": "r²SCAN", "program": "dft", "known_error": "On compounds other than oxides and halides in our tests, it missed measured formation enthalpies by 0.06 eV per atom and volumes by 1.6% on average. Its competing phases and elements may have used any of our builds. Put on one zero, their energies agreed within 0.13 meV per atom in nine of ten, but about one magnetic run in fifty ended in another state."}, "notes": ["A learned potential took the relaxation's first steps, and DFT finished it. No distortion of lower symmetry was looked for, except any that an order of spins or orbitals brings, so the crystal may be unstable against one.", "The hull is built from a list of measured and predicted phases of these elements, in the same method. Most of those were relaxed by a learned potential and then loosely by DFT, which in a few left the potential's cell as it was.", "In our tests the cohesive energies of 22 transition metals missed by 0.4 eV per atom on average, and a compound carries its elements' errors in proportion.", "The states at the Fermi level are averaged over about 0.1 eV.", "A label such as Se1 counts that element's sites, in the structure's order.", "Our list of phases has no other structure of this formula, so none was compared.", "Without a U, r²SCAN can turn an insulating sulfide or selenide with moments into a metal, as r²SCAN did GaV₄S₈ in our tests, though most such metals had no gap in HSE06 either.", "r²SCAN can give a metal moments that are too large, or that the real one lacks, and can choose the wrong order."], "caution": "Some of these results are doubtful; see the notes after them.", "values": {"formation_energy_eV_per_atom": -1.488, "energy_above_hull_meV_per_atom": 21, "cohesive_energy_eV_per_atom": 5.23, "band_gap_eV": 0.0, "states_at_fermi_level_per_eV_per_atom": 0.38, "unenhanced_sommerfeld_coefficient_mJ_per_K2_per_mol_of_atoms": 0.89, "density_g_per_cm3": 5.88, "volume_Å3_per_atom": 22.04, "magnetic_order": "antiferromagnetic", "kind_of_order_is_decided_in_this_method": false, "net_moment_μB_per_formula_unit": 0.0, "dimensions_of_bonding": 3, "is_polar": false, "nearest_neighbours_Å": {"Ti–Se": 2.62, "Zr–Se": 2.69}, "neighbours": {"Zr": "6 Se (3 at 2.69, 2 at 2.77 and 1 at 2.80 Å), 1 Ti at 3.23 Å and 2 Zr at 3.52 Å [ZrSe₆ octahedron, angles 84 to 98°]", "Ti": "6 Se (2 at 2.62 and 4 at 2.65 Å) and 2 Zr at 3.23 Å [TiSe₆ octahedron]", "Se1": "1 Ti at 2.62 Å and 3 Zr at 2.69 Å", "Se2": "2 Ti at 2.65 Å and 3 Zr (2 at 2.77 and 1 at 2.80 Å)"}, "shortest_distances_of_other_pairs_Å": {"Ti–Ti": 3.71}, "lowest_mixture_of_other_formulas": [{"formula": "Zr2Se3", "space_group": "Cc", "share_of_atoms": 0.476, "formation_energy_eV_per_atom": -1.59, "structure_is_by_analogy": true}, {"formula": "Ti3Se4", "space_group": "P6_3/m", "share_of_atoms": 0.333, "formation_energy_eV_per_atom": -1.366, "structure_is_from": "the Materials Project"}, {"formula": "ZrSe", "space_group": "P-6m2", "share_of_atoms": 0.191, "formation_energy_eV_per_atom": -1.554, "structure_is_from": "the Materials Project"}], "energy_above_that_mixture_meV_per_atom": 21}, "structure": {"cell": {"a": 14.251, "b": 3.711, "c": 6.543, "beta": 116.89}, "sites": [["Zr", "4i", 0.2537, 0, 0.2749], ["Ti", "2a", 0, 0, 0], ["Se", "4i", 0.1141, 0, 0.4454], ["Se", "4i", 0.3762, 0, 0.0401]], "relaxed_in": "r²SCAN", "before_relaxation": {"source": "a calculated one from the Alexandria database", "space_group": "C2/m", "cell": {"a": 14.402, "b": 3.644, "c": 6.529, "beta": 116.92}, "sites": [["Zr", "4i", 0.2523, 0, 0.2746], ["Ti", "2a", 0, 0, 0], ["Se", "4i", 0.1114, 0, 0.4418], ["Se", "4i", 0.3791, 0, 0.0493]]}}, "notes_on_the_results": {"notes": ["Through its 6 Se, Zr shares a face with 1 Ti, edges with 6 Zr, and corners with 6 Ti. Through its 6 Se, Ti shares faces with 2 Zr, edges with 2 Ti, and corners with 12 Zr.", "The formation energy is relative to ω-Zr (lower in r²SCAN than its usual form), ω-Ti (lower in r²SCAN than its usual form) and trigonal Se.", "The magnetic order is undecided, since the lowest states are too close to rank with confidence."]}, "run_times": {"relaxation_and_ground_state": ["The learned potential PET-MAD, first guess at the structure, which DFT may not use (7 atoms): 16 s on 4 vCPUs (AMD EPYC).", "r²SCAN single point, 2 runs (7 atoms): 10 s (288 k-points, light settings) and 14 s (60 k-points, spin-polarised) on 4 vCPUs.", "r²SCAN single point, 22 runs (spin-polarised): from 9 s (7 atoms, 324 k-points, light settings) to 1.9 min (28 atoms, 100 k-points, light settings) on 16 vCPUs (AMD EPYC), summing to 12 min.", "r²SCAN relaxation, 2 runs (spin-polarised): 19 s (7 atoms, 240 k-points, 6 steps) and 21 s (14 atoms, 144 k-points, 7 steps) on 16 vCPUs (AMD EPYC).", "r²SCAN single point with band energies (14 atoms, 384 k-points, bands at 409 k-points, spin-polarised): 2.3 min on 16 vCPUs (AMD EPYC).", "Together these used 4.1 vCPU-hours."]}}